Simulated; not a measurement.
{"formula": "K3Na(SeO4)2", "space_group": "P-3m1", "property": "Bader charges", "method": {"name": "r²SCAN, with Bader's analysis of the density", "program": "our DFT code", "known_error": "In our tests on over 100 crystals, our DFT code's and VASP's mean charges of an element differed by 0.01 e in the median, and by about 0.3 e at most, in perchlorates, where our DFT code's match a calculation with all the electrons."}, "notes": ["A Bader charge is not an oxidation state: in a salt it's usually smaller, and in an alloy it also counts how the atoms share the space.", "Our own script averages the atoms' charges, and gives any maximum of the density on a bond between two like atoms of a non-metal or metalloid to those atoms.", "The remaining notes are on the crystal's structure and ground state.", "A measured crystal that otherwise matches it is reported with a distortion to a lower symmetry, which the calculated one lacks.", "The gap in r²SCAN is typically 20 to 30% too narrow, by our tests."], "structure": {"cell": {"a": 5.84, "c": 7.478}, "sites": [["K", "1a", 0, 0, 0], ["K", "2d", "1/3", "2/3", 0.3373], ["Na", "1b", 0, 0, 0.5], ["Se", "2d", "1/3", "2/3", 0.778], ["O", "2d", "1/3", "2/3", 0.9956], ["O", "6i", 0.181, 0.819, 0.698]], "relaxed_in": "r²SCAN", "starting_structure": "a calculated one from the Materials Project"}, "values": {"mean_charges_e": {"K": 0.88, "Na": 0.9, "Se": 2.95, "O": -1.18}, "mean_basin_volumes_Å3": {"K": 19.2, "Na": 8.1, "Se": 8.1, "O": 17.4}}, "ground_state": {"method": "r²SCAN", "program": "our DFT code", "energy_above_hull_meV_per_atom": 0, "magnetic_order": "none"}, "run_times": {"this_property": ["Our DFT code, r²SCAN single point with Bader charges (14 atoms, 240 k-points): 13 s on 4 vCPUs (AMD EPYC)."]}}